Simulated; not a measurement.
{"conductor": "Cu (fcc)", "space_group": "Fm-3m (225)", "shape": "a free-standing (110) film", "atoms_in_the_bare_cut's_repeat": "Cu9", "cover_on_the_upper_face": "F", "nominal_thickness_nm_at_r²SCAN's_lattice": 1.14, "series": ["The (110) films of Cu (fcc), with F on the upper face", "Covers on the 1.14 nm (110) film of Cu (fcc)"], "about": "The ballistic conductance counts the channels that are open along the current, with the atoms at rest. It's the most that this perfect periodic structure could pass, with ideal contacts, and isn't a resistivity: a real line conducts far less once it's longer than a mean free path, and roughness can scatter its surface's states most.", "method": "Plane-wave PAW DFT in VASP, in r²SCAN, PBEsol and RPBE, at 450 eV, with the datasets F and Cu, about 13 Å of vacuum and no dipole correction. The structure is r²SCAN's, and in PBEsol and RPBE it's scaled evenly to that method's own bulk volume, without being relaxed again. The self-consistent run, which gives the work function, has a Gaussian smearing of 0.06 eV, and k-points that span 96 Å or more. In its fixed potential we took the bands and their slopes at 126 k-points in r²SCAN. Our own script then continued each level linearly across its cell of that mesh, found the chemical potential at 300 K, and averaged the number of open channels over the electrons' energies. The bulk's values are calculated likewise, along the same direction. The nominal thickness is that of a layer that holds the conductor's atoms at the bulk's mean volume for an atom. The adsorption energy is over the bare film and half of a molecule of F2, at 0 K and with no zero-point energy, so a negative one binds. 1 fΩ m² is 10⁻¹⁵ Ω m², and one quantum is 77.5 µS.", "structure_found_by": "It's a flat cut through the crystal. It keeps r²SCAN's bulk lattice along its plane, in the shortest repeat. PBEsol relaxed all its atoms, both as cut and from a shaken start with no symmetry. The shaken one ended no lower, to within 5 meV, so r²SCAN then relaxed the other. Longer repeats and other packings weren't searched, so it needn't be the lowest form, and a real film might reconstruct or break up. One F atom in each 2 of those repeats was then set on the upper face at 6 places in turn, and the whole film was shaken and relaxed in PBEsol. Those ended up to 0.24 eV apart, and r²SCAN relaxed the lowest, in any symmetry that it nearly had and that cost it no energy. It did the same for the next that was over 0.02 eV higher, and this is the lower of the two. Other coverages, other orders and starts beneath the face weren't tried. The cover has one atom in every 2 repeats of the bare film, or 5.5 per nm². It's perfectly ordered, so it changes the bands but scatters nothing. Its atoms lie 4.4 Å apart, in rows that are 4.1 Å apart and run at 55° to [1-10] and 35° to [001]. r²SCAN's relaxation has 0.1 eV of smearing, and k-points that span 40 Å or more. With those it also tried a start with parallel moments and one with mixed signs. No moment of 0.1 μB stayed that lowers the cell by 3 meV, so the final runs start with no spin.", "tests": "Our sums gave free electrons' exact conductance within 1% in one, two and three dimensions, but they can miscount at a node or a small gap, usually upwards, unless the mesh there is very fine. Several metals' bulk conductances are within about 1% of those that a second code, our DFT code, gave by another method, and CoSi's and CuAl2's within 3%. A finer mesh moved most tested bulks' by at most about 1%. In seven films, of Cu, Ru, Mo, NiAl, MoP, CoSi and NbAs, a cutoff of 600 eV, 5 Å more vacuum, denser k-points or a finer mesh for the bands moved r²SCAN's conductance by at most 1.1%, its excess energy by 0.4% and its work function by 0.03 eV (0.7%). ", "lab_check": "The conductance hasn't been checked against measurements. The work functions missed our check, on 24 clean faces of ten elements, in films of 1.5 nm or more, against Derry, Kern and Worth's recommended values (as arXiv:1902.07811 quotes them). On average r²SCAN's were 0.28 eV (5.9%) off, PBEsol's 0.20 eV (4.2%) and RPBE's 0.41 eV (8.7%), mostly too low, where our mark was 5%. Their changes between faces were 38 to 43% off, against a mark of 35%, though about 89% had the right sign.", "results": {"r²SCAN": {"ballistic_conductance_along": {"[1-10]": {"in_quanta_of_2e2_over_h_per_nm_of_width": 13.4, "per_area_of_the_cross_section_per_fOhm_m2": 0.914, "the_bulk's_per_fOhm_m2": 1.17, "over_the_bulk's": 0.778, "over_the_bare_film's": 0.781, "quanta_with_the_chemical_potential_shifted_by_eV": {"-0.2": 11.6, "-0.1": 12.9, "+0.1": 12.3, "+0.2": 11.0}, "conductivity_over_the_bulk's_if_all_states_had_one_lifetime": 0.594}, "[001]": {"in_quanta_of_2e2_over_h_per_nm_of_width": 11.6, "per_area_of_the_cross_section_per_fOhm_m2": 0.793, "the_bulk's_per_fOhm_m2": 1.11, "over_the_bulk's": 0.716, "over_the_bare_film's": 0.823, "quanta_with_the_chemical_potential_shifted_by_eV": {"-0.2": 10.4, "-0.1": 11.0, "+0.1": 11.3, "+0.2": 11.4}, "conductivity_over_the_bulk's_if_all_states_had_one_lifetime": 0.539}}, "density_of_states_at_the_chemical_potential_per_eV_and_atom_of_the_conductor": 0.309, "the_bulk's_density_of_states": 0.282, "mean_of_the_two_faces'_work_functions_eV": 5.38, "adsorption_energy_eV_per_atom": -3.39}, "PBEsol": {"lengths_scaled_by": 0.9966, "ballistic_conductance_along": {"[1-10]": {"in_quanta_of_2e2_over_h_per_nm_of_width": 13.5, "per_area_of_the_cross_section_per_fOhm_m2": 0.919, "the_bulk's_per_fOhm_m2": 1.18, "over_the_bulk's": 0.777, "over_the_bare_film's": 0.778, "quanta_with_the_chemical_potential_shifted_by_eV": {"-0.2": 11.8, "-0.1": 12.8, "+0.1": 12.5, "+0.2": 11.4}, "conductivity_over_the_bulk's_if_all_states_had_one_lifetime": 0.596}, "[001]": {"in_quanta_of_2e2_over_h_per_nm_of_width": 11.7, "per_area_of_the_cross_section_per_fOhm_m2": 0.799, "the_bulk's_per_fOhm_m2": 1.12, "over_the_bulk's": 0.715, "over_the_bare_film's": 0.824, "quanta_with_the_chemical_potential_shifted_by_eV": {"-0.2": 10.3, "-0.1": 10.9, "+0.1": 11.4, "+0.2": 11.5}, "conductivity_over_the_bulk's_if_all_states_had_one_lifetime": 0.534}}, "density_of_states_at_the_chemical_potential_per_eV_and_atom_of_the_conductor": 0.328, "the_bulk's_density_of_states": 0.295, "mean_of_the_two_faces'_work_functions_eV": 5.4, "adsorption_energy_eV_per_atom": -3.14}, "RPBE": {"lengths_scaled_by": 1.0272, "ballistic_conductance_along": {"[1-10]": {"in_quanta_of_2e2_over_h_per_nm_of_width": 13.2, "per_area_of_the_cross_section_per_fOhm_m2": 0.875, "the_bulk's_per_fOhm_m2": 1.12, "over_the_bulk's": 0.783, "over_the_bare_film's": 0.766, "quanta_with_the_chemical_potential_shifted_by_eV": {"-0.2": 11.1, "-0.1": 12.7, "+0.1": 11.5, "+0.2": 11.0}, "conductivity_over_the_bulk's_if_all_states_had_one_lifetime": 0.6}, "[001]": {"in_quanta_of_2e2_over_h_per_nm_of_width": 11.4, "per_area_of_the_cross_section_per_fOhm_m2": 0.756, "the_bulk's_per_fOhm_m2": 1.05, "over_the_bulk's": 0.719, "over_the_bare_film's": 0.846, "quanta_with_the_chemical_potential_shifted_by_eV": {"-0.2": 10.1, "-0.1": 11.0, "+0.1": 10.7, "+0.2": 11.2}, "conductivity_over_the_bulk's_if_all_states_had_one_lifetime": 0.537}}, "density_of_states_at_the_chemical_potential_per_eV_and_atom_of_the_conductor": 0.339, "the_bulk's_density_of_states": 0.309, "mean_of_the_two_faces'_work_functions_eV": 5.22, "adsorption_energy_eV_per_atom": -2.94}}, "agreement_on_the_conductance_per_area": {"[1-10]": {"range_across_methods_as_percent_of_their_mean": 5, "it_is": "below the bulk's in every method"}, "[001]": {"range_across_methods_as_percent_of_their_mean": 6, "it_is": "below the bulk's in every method"}}, "inside_the_film": {"about": "In r²SCAN. The shares of the conductance along [1-10] weigh each state by its projections on the atoms' spheres, which favour d orbitals.", "layers": 9, "spacings_of_the_top_layers_in_the_bulk_and_here_A": [[1.264, 1.265], [1.264, 1.228], [1.264, 1.295]], "the_cover": {"atoms_per_nm2": 5.5, "height_over_the_conductor's_highest_atom_A": 1.42, "bonds_within_1.25_times_its_shortest_A": {"Cu": [1.92, 1.92]}, "percent_of_the_conductance": 1.6}, "percent_of_the_conductance_by_layer_from_the_top": [["Cu2", 11.3], ["Cu2", 9.6], ["Cu2", 11.2], ["Cu2", 10.7], ["Cu2", 11.5], ["Cu2", 11.2], ["Cu2", 11.0], ["Cu2", 11.4], ["Cu2", 10.6]]}, "structure_in_r²SCAN": {"repeat_A": [[2.5284, 3.5756, 0.0], [-2.5284, 3.5756, 0.0]], "currents'_directions": {"[1-10]": [1.0, 0.0, 0.0], "[001]": [0.0, 1.0, 0.0]}, "atoms_A": [["Cu", -0.009, -0.079, 7.521], ["Cu", 1.256, 1.709, 8.668], ["Cu", -0.006, -0.079, 9.988], ["Cu", 1.256, 1.712, 11.229], ["Cu", -0.004, -0.079, 12.516], ["Cu", 1.256, 1.711, 13.76], ["Cu", -0.016, -0.079, 15.055], ["Cu", 1.256, 1.673, 16.284], ["Cu", 0.02, -0.079, 17.548], ["Cu", -0.007, 3.496, 7.521], ["Cu", 1.256, 5.284, 8.668], ["Cu", -0.011, 3.496, 9.988], ["Cu", 1.256, 5.28, 11.229], ["Cu", -0.012, 3.496, 12.516], ["Cu", 1.256, 5.281, 13.76], ["Cu", 0.0, 3.496, 15.055], ["Cu", 1.256, 5.32, 16.284], ["Cu", -0.036, 3.496, 17.548], ["F", 1.256, 3.496, 18.969]]}, "run_times": ["r²SCAN relaxation of a bulk crystal, in VASP (1 atoms): 18 s on 16 vCPUs (AMD EPYC).", "r²SCAN bands of a bulk crystal, in VASP (1 atoms): 175 s on 16 vCPUs (AMD EPYC).", "PBEsol relaxation of a bulk crystal, in VASP, 2 runs (1 atoms): 5 to 10 s each on 16 vCPUs (AMD EPYC).", "PBEsol bands of a bulk crystal, in VASP (1 atoms): 83 s on 16 vCPUs (AMD EPYC).", "RPBE relaxation of a bulk crystal, in VASP, 2 runs (1 atoms): 6 to 14 s each on 16 vCPUs (AMD EPYC).", "RPBE bands of a bulk crystal, in VASP (1 atoms): 78 s on 16 vCPUs (AMD EPYC).", "PBEsol relaxation of a film, in VASP, 10 runs (9 to 19 atoms): 172 to 4,712 s each on 16 vCPUs (AMD EPYC, Intel Xeon).", "r²SCAN relaxation of a film, in VASP, 3 runs (9 to 19 atoms): 713 to 2,265 s each on 16 vCPUs (AMD EPYC, Intel Xeon).", "r²SCAN single point of a film, in VASP, 7 runs (9 to 19 atoms): 549 to 4,559 s each on 16 vCPUs (AMD EPYC, Intel Xeon).", "r²SCAN bands of a film, in VASP, 2 runs (9 to 19 atoms): 3,380 to 3,799 s each on 16 vCPUs (AMD EPYC).", "r²SCAN single point of a bulk crystal, in VASP (1 atoms): 209 s on 16 vCPUs (AMD EPYC).", "PBEsol bands of a film, in VASP, 2 runs (9 to 19 atoms): 1,898 to 3,815 s each on 16 vCPUs (AMD EPYC).", "PBEsol single point of a bulk crystal, in VASP (1 atoms): 167 s on 16 vCPUs (AMD EPYC).", "RPBE bands of a film, in VASP, 2 runs (9 to 19 atoms): 1,063 to 2,531 s each on 16 vCPUs (AMD EPYC, Intel Xeon).", "RPBE single point of a bulk crystal, in VASP (1 atoms): 144 s on 16 vCPUs (AMD EPYC).", "PBEsol relaxation of a film, in VASP, which ended unfinished (19 atoms): 5,584 s on 16 vCPUs (AMD EPYC).", "r²SCAN relaxation of a molecule, in VASP, 2 runs (2 atoms): 22 to 31 s each on 16 vCPUs (AMD EPYC).", "r²SCAN single point of a molecule, in VASP (2 atoms): 42 s on 16 vCPUs (AMD EPYC).", "PBEsol single point of a film, in VASP (9 atoms): 375 s on 16 vCPUs (AMD EPYC).", "PBEsol relaxation of a molecule, in VASP, 2 runs (2 atoms): 6 to 47 s each on 16 vCPUs (AMD EPYC).", "PBEsol single point of a molecule, in VASP (2 atoms): 12 s on 16 vCPUs (AMD EPYC).", "RPBE single point of a film, in VASP (9 atoms): 619 s on 16 vCPUs (AMD EPYC).", "RPBE relaxation of a molecule, in VASP, 2 runs (2 atoms): 8 to 17 s each on 16 vCPUs (AMD EPYC).", "RPBE single point of a molecule, in VASP (2 atoms): 12 s on 16 vCPUs (AMD EPYC)."]}